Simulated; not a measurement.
{"formula": "Ni2MnSn", "space_group": "Fm-3m", "property": "relaxed structure and ground state", "method": {"name": "revPBE", "program": "dft", "in_general": "The crystal is relaxed with density functional theory in a plane-wave PAW code, using revPBE, a GGA functional, with spin. DFT starts from a learned potential's guess (PET-MAD or PET-OMat) where that lies near the starting structure, and from the starting structure too where the guess goes far. A few collinear magnetic orders are tried wherever a moment survives, and the relaxation keeps the starting symmetry unless such an order lowers it. All this is at 0 K, for perfectly ordered crystals, without zero-point energy, spin–orbit coupling, a Hubbard U or long-range dispersion forces."}, "structure": {"cell": {"a": 6.104}, "sites": [["Ni", "8c", 0.25, 0.25, 0.25], ["Mn", "4a", 0, 0, 0], ["Sn", "4b", 0.5, 0.5, 0.5]], "relaxed_in": "revPBE", "starting_structure": "a measured one from the Crystallography Open Database", "before_relaxation": {"space_group": "Fm-3m", "cell": {"a": 6.06}, "sites": [["Ni", "8c", 0.25, 0.25, 0.25], ["Mn", "4a", 0, 0, 0], ["Sn", "4b", 0.5, 0.5, 0.5]]}}, "values": {"volume_Å3_per_atom": 14.22, "density_g_per_cm3": 8.5, "formation_energy_eV_per_atom": -0.166, "band_gap_eV": 0.0, "magnetic_order": "ferromagnetic", "net_spin_moment_μB_per_formula_unit": 4.18, "largest_atomic_spin_moment_μB": 3.63}, "measured": ["Measured at an unlisted temperature: a = 6.060 Å (Physica Status Solidi, Sectio A: Applied Research 76, K117, 1983; COD 1537755). The relaxed volume is 2.2% larger."], "notes_on_the_results": {"notes": ["Relaxed Ni₂MnSn: space group Fm-3m, 4 atoms in the primitive cell, 14.22 Å³ per atom, 8.50 g/cm³", "Neighbours: Ni has 4 Sn at 2.64 Å, 4 Mn at 2.64 Å and 6 Ni at 3.05 Å. Mn has 8 Ni at 2.64 Å and 6 Sn at 3.05 Å. Sn has 8 Ni at 2.64 Å and 6 Mn at 3.05 Å.", "Formation energy: −0.166 eV per atom, from ferromagnetic fcc Ni (space group Fm-3m), α-Mn (space group I-43m, taken as ferrimagnetic, unlike the real metal) and grey Sn (space group Fd-3m).", "Magnetism: ferromagnetic, with a net moment of 4.18 μB per formula unit (μ₀M = 0.858 T). The moments within atomic spheres, whose radii are about 0.4 of each atom's shortest bond and so grow with it, are Ni 0.25, Mn 3.63 μB.", "This is the lowest state found from five collinear starts. On the structure relaxed from parallel spins, rougher runs with fewer k-points give the states these energies in meV per Mn, by the share of Mn–Mn pairs that are opposed: parallel, 0; 1/4 at 4.32 Å and half at 6.11 Å, +46; 2/3 at 4.32 Å and 1/3 at 6.11 Å, +61; half at 4.32 Å and all at 6.11 Å, +67. With each relaxed and with the full k-points, the best other state of short period lies 65 meV per Mn higher. An order that turns over less often, as with two layers up and two down, or unevenly, as with one spin in four, lies closer to parallel spins, at +46 meV per Mn in the rougher runs, but isn't counted as the best other state. The list leaves out further states, from +90 up.", "Band gap (revPBE): none, so it is a metal. The density of states at the Fermi level, averaged over about 0.1 eV, is 0.60 per eV per atom. Its spin polarisation is 22%, in favour of the minority spin."]}, "run_times": {"this_calculation": ["revPBE single point, 7 runs (spin-polarised): from 3 s (4 atoms, 6×6×6 k-mesh) to 13 s (8 atoms, 864 k-points) on 4 vCPUs (AMD EPYC), summing to 46 s.", "revPBE relaxation, 2 runs (4 atoms, spin-polarised): 5 s (9×9×9 k-mesh, 5 steps) and 9 s (16×16×16 k-mesh, 4 steps) on 4 vCPUs (AMD EPYC).", "revPBE relaxation (8 atoms, 392 k-points, spin-polarised, 5 steps): 8 s on 16 vCPUs (AMD EPYC).", "revPBE single point with band energies (4 atoms, 16×16×16 k-mesh, bands at 132 k-points, spin-polarised): 8 s on 4 vCPUs (AMD EPYC).", "Together these used 6.7 vCPU-minutes."]}}